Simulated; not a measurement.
{"formula": "Na3U2PuN6", "space_group": "C2/m", "property": "Bader charges", "method": {"name": "r²SCAN, with Bader's analysis of the density", "program": "our DFT code", "known_error": "In our tests on over 100 crystals, our DFT code's and VASP's mean charges of an element differed by 0.01 e in the median, and by about 0.3 e at most, in perchlorates, where our DFT code's match a calculation with all the electrons."}, "notes": ["Sites are numbered by element in the order of the structure's list, and are given only where an element's atoms differ by 0.05 e or more.", "A range is over the atoms of one site, which the magnetic order or its distortion makes unlike.", "A Bader charge is not an oxidation state: in a salt it's usually smaller, and in an alloy it also counts how the atoms share the space.", "Our own script averages the atoms' charges, and gives any maximum of the density on a bond between two like atoms of a non-metal or metalloid to those atoms.", "The values leave out spin–orbit coupling.", "The remaining notes are on the crystal's structure and ground state.", "A partly filled 5f shell has several states in r²SCAN, and a calculation can end in one that is up to 0.1 eV per atom above the lowest, with another gap and another ranking of the magnetic orders. In our tests against measurement, r²SCAN bound U₂N₃ too strongly, by 0.12 to 0.15 eV per atom, though it had UN's formation energy right.", "The ground state's moments on uranium and plutonium are the spins alone, without the orbital moments that spin–orbit coupling brings. The real moments on uranium and plutonium, and their order, may be quite different, or they may vanish.", "r²SCAN puts the filled 5f levels of uranium and plutonium too high and the empty ones too low, so the real gap may be much wider than r²SCAN's.", "r²SCAN can choose the wrong magnetic order, or give one to a crystal that really has none."], "caution": "The crystal's structure or ground state is in some doubt; see the notes after the results.", "structure": {"cell": {"a": 15.107, "b": 3.516, "c": 6.918, "beta": 102.25}, "sites": [["Na", "2a", 0, 0, 0], ["Na", "4i", 0.3321, 0, 0.6653], ["U", "4i", 0.3335, 0, 0.1687], ["Pu", "2c", 0, 0, 0.5], ["N", "4i", 0.1579, 0, 0.6285], ["N", "4i", 0.183, 0, 0.0459], ["N", "4i", 0.4792, 0, 0.2738]], "relaxed_in": "r²SCAN", "starting_structure": "a calculated one from the Alexandria database"}, "values": {"mean_charges_e": {"Na": 0.84, "U": 2.4, "Pu": 2.04, "N": -1.56}, "charges_of_unlike_sites_e": {"U": {"from": 2.34, "to": 2.46}, "N1": -1.57, "N2": -1.54, "N3": -1.57}, "mean_basin_volumes_Å3": {"Na": 9.1, "U": 16.5, "Pu": 17.5, "N": 17.0}}, "ground_state": {"method": "r²SCAN", "program": "our DFT code", "energy_above_hull_meV_per_atom": 0, "magnetic_order": "ferromagnetic"}, "notes_on_the_results": {"notes": ["The remaining notes are on the crystal's structure and ground state.", "A distortion to a lower symmetry shifts atoms by up to 0.05 Å, which is averaged out in the structure that is given."]}, "run_times": {"this_property": ["Our DFT code, r²SCAN single point with Bader charges (48 atoms, 64 k-points, spin-polarised): 16 min on 16 vCPUs (Intel Xeon)."]}}